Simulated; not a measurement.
{"series": "A molecule breaks one of its bonds on a bare surface (the surface: bare AlN(10-10))", "what_changes": "the etchant", "about": "These values are gathered from the members' own records, and the series may have further members that aren't given here. A pair of members is compared in the methods that have both. The methods disagree on it if two put it in opposite orders, each by more than any stated margin, and it's otherwise too close to tell if one is within that margin. Signs are counted likewise. A percentage is null where the mean size is within the margin. Agreement between methods doesn't show that they're right.", "quantities": [{"quantity": "the barrier from the lowest earlier minimum on the surface to the saddle, in eV"}, {"quantity": "the largest rise on the whole way from the reactants to the products, any desorption included, in eV"}, {"quantity": "the saddle's energy from the gas, in eV"}, {"quantity": "the adsorption energy, in eV", "methods_and_checks": ["Plane-wave PAW DFT on slabs in VASP 6.6.1, with no zero-point terms. A learned potential proposed the structures, r²SCAN+rVV10 converged them, and any other method is a single point on those. This sort of step hasn't been checked against measurements. Where 17 saddles from the same search were set against experiments, mostly for small molecules on silicon and metals, r²SCAN+rVV10's energy from the gas was off by 0.38 eV on average (70% of their mean size), and too low in 16. These checks, and any counts of repeated searches, are from calculations in our DFT code, another code. The quickest 26 of 28 steps that were searched afresh in both codes had the same sort of outcome, though in one a search found only a part of the path. Their r²SCAN+rVV10 barriers and other energies differed by a mean 0.018 eV (under 2%), and by at most 0.05 eV but for two reaction energies (0.13 and 0.28 eV), whose searches probably found different products. The other 2 weren't compared. RPBE has no dispersion term, so can put a state that dispersion binds, as it does a large adsorbed molecule, far too high. The methods' agreement is therefore also counted without it."], "members": [{"member": "Br₂", "note": "Its own record lists a doubt.", "r²SCAN+rVV10": -1.59, "HSE06-D3(BJ)": -1.59, "rev-vdW-DF2": -1.58, "RPBE": -0.94}, {"member": "CCl₄", "note": "Its own record lists a doubt. The lowest product is bonded to its own periodic image, in a chain along the surface. ", "r²SCAN+rVV10": -0.97, "HSE06-D3(BJ)": -1.02, "rev-vdW-DF2": -0.91, "RPBE": -0.07}, {"member": "CF₃I", "note": "Its own record lists a doubt. The lowest product is bonded to its own periodic image, in a chain along the surface. ", "r²SCAN+rVV10": -1.11, "HSE06-D3(BJ)": -1.25, "rev-vdW-DF2": -1.11, "RPBE": -0.49}, {"member": "CF₄", "note": "Its own record lists a doubt. The path's own product is bonded to its own periodic image, in a chain along the surface. ", "r²SCAN+rVV10": -0.38, "HSE06-D3(BJ)": -0.28, "rev-vdW-DF2": -0.26, "RPBE": 0.17}, {"member": "CHF₃", "note": "Its own record lists a doubt. At its highest saddle the molecule is also losing an H, so that isn't the saddle of the named bond's plain splitting.", "r²SCAN+rVV10": -0.82, "HSE06-D3(BJ)": -0.68, "rev-vdW-DF2": -0.65, "RPBE": -0.02}, {"member": "CH₂F₂", "note": "Its own record lists a doubt. The path's own product is bonded to its own periodic image, in a chain along the surface. ", "r²SCAN+rVV10": -1.02, "HSE06-D3(BJ)": -0.87, "rev-vdW-DF2": -0.82, "RPBE": -0.16}, {"member": "CH₃Cl", "r²SCAN+rVV10": -1.0, "HSE06-D3(BJ)": -1.03, "rev-vdW-DF2": -0.92, "RPBE": -0.39}, {"member": "CH₃F", "r²SCAN+rVV10": -0.99, "HSE06-D3(BJ)": -0.89, "rev-vdW-DF2": -0.84, "RPBE": -0.34}, {"member": "NF₃", "note": "Its own record lists a doubt. The path's own product is bonded to its own periodic image, in a chain along the surface. ", "r²SCAN+rVV10": -0.55, "HSE06-D3(BJ)": -0.47, "rev-vdW-DF2": -0.41, "RPBE": 0.09}, {"member": "PF₃", "r²SCAN+rVV10": -1.01, "HSE06-D3(BJ)": -0.98, "rev-vdW-DF2": -0.93, "RPBE": -0.26}, {"member": "SF₆", "note": "Its own record lists a doubt. The lowest product is bonded to its own periodic image, in a chain along the surface. ", "r²SCAN+rVV10": -0.42, "HSE06-D3(BJ)": -0.37, "rev-vdW-DF2": -0.31}]}, {"quantity": "the reaction energy, in eV", "methods_and_checks": ["Plane-wave PAW DFT on slabs in VASP 6.6.1, with no zero-point terms. A learned potential proposed the structures, r²SCAN+rVV10 converged them, and any other method is a single point on those. This sort of step hasn't been checked against measurements. Where 17 saddles from the same search were set against experiments, mostly for small molecules on silicon and metals, r²SCAN+rVV10's energy from the gas was off by 0.38 eV on average (70% of their mean size), and too low in 16. These checks, and any counts of repeated searches, are from calculations in our DFT code, another code. The quickest 26 of 28 steps that were searched afresh in both codes had the same sort of outcome, though in one a search found only a part of the path. Their r²SCAN+rVV10 barriers and other energies differed by a mean 0.018 eV (under 2%), and by at most 0.05 eV but for two reaction energies (0.13 and 0.28 eV), whose searches probably found different products. The other 2 weren't compared. RPBE has no dispersion term, so can put a state that dispersion binds, as it does a large adsorbed molecule, far too high. The methods' agreement is therefore also counted without it. A member's note names its product. In a plain one just one of the gas's bonds has parted, no halogen has taken the site of one of the surface's anions, and no two of those have bonded. A product that has reacted further can lie far lower, and so doesn't compare with plain ones."], "members": [{"member": "Br₂", "note": "Its own record lists a doubt. Its path ends as Br (on 1 Al and 1 N) + Br (on 1 Al). It's to the lowest product found, which is at another bond or site than the path. The path's own is -2.74 eV in r²SCAN+rVV10. The lowest product found is 2 Br (each on 1 Al), which leaves two unpaired electrons on the surface's anions.", "r²SCAN+rVV10": -3.48, "HSE06-D3(BJ)": -3.36, "rev-vdW-DF2": -2.83, "RPBE": -2.24}, {"member": "CCl₄", "note": "Its own record lists a doubt. The value isn't for a plain product, since three of the gas's bonds have parted. The lowest product is bonded to its own periodic image, in a chain along the surface. The lowest product found with just one bond parted has a fragment upside down or unbound. Bound through its central atom, that fragment parted further as DFT relaxed it. Its path ends as CCl₃ (on 2 Al) + Cl (on 1 Al), where the CCl₃ is held only through its Cl, with no bond from its C to the surface. It's to the lowest product found, which has other fragments than the path's end. The path's own is -1.45 eV in r²SCAN+rVV10. The lowest product also has Al85–N92 formed, and Al85–N91 parted, which its energy includes. The lowest product found in which three of the gas's bonds have parted is CCl (on 1 N) + 3 Cl (each on 1 Al).", "r²SCAN+rVV10": -5.68, "HSE06-D3(BJ)": -5.68, "rev-vdW-DF2": -5.15, "RPBE": -4.16}, {"member": "CF₃I", "note": "Its own record lists a doubt. The value isn't for a plain product, since two of the gas's bonds have parted. The lowest product is bonded to its own periodic image, in a chain along the surface. A separate search gave no usable product with just one of the gas's bonds parted. Its path ends as CF₂ (on 1 Al) + F (on 1 Al) + I (on 1 Al), where the CF₂ is held only through its F, with no bond from its C to the surface. It's to the lowest product found, which is at another bond or site than the path. The path's own is -1.22 eV in r²SCAN+rVV10. The lowest product also has Al86–N91 formed, and Al86–N92 parted, which its energy includes. The lowest product found with the same fragments as the path's end is CF₂ (on 1 N) + F (on 1 Al) + I (on 2 Al).", "r²SCAN+rVV10": -4.77, "HSE06-D3(BJ)": -4.82, "rev-vdW-DF2": -4.43, "RPBE": -3.58}, {"member": "CF₄", "note": "Its own record lists a doubt. The value isn't for a plain product, since two of the gas's bonds have parted. The path's own product is bonded to its own periodic image, in a chain along the surface. A separate search gave no usable product with just one of the gas's bonds parted. Its path ends as CF₂ (on 1 N) + 2 F (each on 1 Al), with the surface's Al86–N91 formed, and Al86–N92 parted.", "r²SCAN+rVV10": -5.54, "HSE06-D3(BJ)": -5.23, "rev-vdW-DF2": -5.19, "RPBE": -4.51}, {"member": "CHF₃", "note": "Its own record lists a doubt. At its highest saddle the molecule is also losing an H, so that isn't the saddle of the named bond's plain splitting. Its path ends as CF₂ (near the surface, with no covalent bond to it) + F (on 1 Al) + H (on 1 N). It's to the lowest product found, which is at another bond or site than the path. The path's own is -1.30 eV in r²SCAN+rVV10. The lowest product found with no other bond of the gas parted is CHF₂ (on 1 N) + F (on 1 Al). At another site the product's fragments didn't hold, but parted further as DFT relaxed them, for a reaction energy of -4.46 eV in r²SCAN+rVV10.", "r²SCAN+rVV10": -3.31, "HSE06-D3(BJ)": -3.17, "rev-vdW-DF2": -3.08, "RPBE": -2.36}, {"member": "CH₂F₂", "note": "Its own record lists a doubt. The path's own product is bonded to its own periodic image, in a chain along the surface. Its path ends as CH₂ (on 1 N) + 2 F (each on 1 Al), with the surface's Al86–N91 formed, and Al86–N92 parted. That has reacted further, for -5.70 eV in r²SCAN+rVV10, and the value is to the lowest product found that hasn't. The lowest product found with no other bond of the gas parted is CH₂F (on 1 Al and 1 N) + F (on 1 Al).", "r²SCAN+rVV10": -3.74, "HSE06-D3(BJ)": -3.5, "rev-vdW-DF2": -3.49, "RPBE": -2.76}, {"member": "CH₃Cl", "note": "Its path ends as CH₃ (on 1 Al and 1 N) + Cl (on 1 Al). It's to the lowest product found, which is at another bond or site than the path. The path's own is -2.80 eV in r²SCAN+rVV10. The lowest product found with no other bond of the gas parted is CH₃ (on 1 N) + Cl (on 1 Al).", "r²SCAN+rVV10": -3.31, "HSE06-D3(BJ)": -3.38, "rev-vdW-DF2": -3.11, "RPBE": -2.35}, {"member": "CH₃F", "note": "Its path ends as CH₃ (on 1 N) + F (on 1 Al).", "r²SCAN+rVV10": -3.8, "HSE06-D3(BJ)": -3.74, "rev-vdW-DF2": -3.57, "RPBE": -2.95}, {"member": "COF₂", "note": "Its own record lists a doubt. The path's own product is bonded to its own periodic image, in a chain along the surface. Its path ends as COF (on 1 Al and 1 N) + F (on 1 Al), with the surface's Al86–N91 formed, and Al86–N92 parted.", "r²SCAN+rVV10": -5.23, "HSE06-D3(BJ)": -5.04, "rev-vdW-DF2": -4.84, "RPBE": -4.14}, {"member": "ClF₃", "note": "Its own record lists a doubt. The value isn't for a plain product, since two of the gas's bonds have parted. A separate search gave no usable product with just one of the gas's bonds parted. Its path ends as ClF (on 1 N) + 2 F (each on 1 Al). It's to the lowest product found, which is at another bond or site than the path. The path's own is -6.84 eV in r²SCAN+rVV10. The lowest product found with the same fragments as the path's end is ClF (on 1 Al) + 2 F (each on 1 Al), which leaves two unpaired electrons on the surface's anions.", "r²SCAN+rVV10": -7.88, "HSE06-D3(BJ)": -7.58, "rev-vdW-DF2": -7.02, "RPBE": -6.52}, {"member": "F₂", "note": "Its path ends as F (on 1 Al) + F (on 1 N). It's to the lowest product found, which is at another bond or site than the path. The path's own is -6.29 eV in r²SCAN+rVV10. The lowest product found is 2 F (each on 1 Al), which leaves two unpaired electrons on the surface's anions.", "r²SCAN+rVV10": -8.23, "HSE06-D3(BJ)": -7.85, "rev-vdW-DF2": -7.43, "RPBE": -7.09}, {"member": "NF₃", "note": "Its own record lists a doubt. The path's own product is bonded to its own periodic image, in a chain along the surface. Its path ends as 3 F (each on 1 Al) + N (on 1 Al and 1 N), with the surface's Al86–N91 formed, and Al73–N92, Al75–N92 and Al86–N92 parted. That has reacted further, for -10.58 eV in r²SCAN+rVV10, and the value is to the lowest product found that hasn't. The lowest product found with no other bond of the gas parted is F (on 1 Al) + NF₂ (on 1 Al and 1 N).", "r²SCAN+rVV10": -4.76, "HSE06-D3(BJ)": -4.56, "rev-vdW-DF2": -4.54, "RPBE": -3.78}, {"member": "PF₃", "note": "Its path ends as F (on 1 Al) + PF₂ (on 1 Al and 1 N). DFT also met a lower product, in which another of the gas's bonds is stretched by over a fifth, for a reaction energy of -3.98 eV in r²SCAN+rVV10.", "r²SCAN+rVV10": -3.6, "HSE06-D3(BJ)": -3.65, "rev-vdW-DF2": -3.26, "RPBE": -2.58}, {"member": "SF₄", "note": "Its own record lists a doubt. The path's own product is bonded to its own periodic image, in a chain along the surface. Its path ends as 2 F (each on 1 Al) + SF₂ (on 1 N), with the surface's Al86–N91 formed, and Al86–N92 parted. That has reacted further, for -6.06 eV in r²SCAN+rVV10, and the value is to the lowest product found that hasn't. The lowest product found with no other bond of the gas parted is F (on 1 Al) + SF₃ (on 1 Al and 1 N).", "r²SCAN+rVV10": -3.45, "HSE06-D3(BJ)": -3.4, "rev-vdW-DF2": -3.15, "RPBE": -2.23}, {"member": "SF₆", "note": "Its own record lists a doubt. The value isn't for a plain product, since four of the gas's bonds have parted. The lowest product is bonded to its own periodic image, in a chain along the surface. A separate search gave no usable product with just one of the gas's bonds parted. Its path ends as 3 F (each on 1 Al) + SF₃ (on 1 N). It's to the lowest product found, which has other fragments than the path's end. The path's own is -5.92 eV in r²SCAN+rVV10. The lowest product also has Al87–N94 formed, and Al87–N93 parted, which its energy includes. The lowest product found in which four of the gas's bonds have parted is 4 F (each on 1 Al) + SF₂ (on 1 N), which leaves two unpaired electrons on the surface's anions.", "r²SCAN+rVV10": -8.6, "HSE06-D3(BJ)": -8.18, "rev-vdW-DF2": -8.04, "RPBE": -7.34}, {"member": "SOCl₂", "note": "Its own record lists a doubt. The path's own product is bonded to its own periodic image, in a chain along the surface. Its path ends as Cl (on 1 Al) + SOCl (on 1 Al and 1 N), with the surface's Al86–N91 formed, and Al86–N92 parted. Off the path, one of the potential's adsorbed complexes fell in DFT to 2 Cl (each on 1 Al) + SO (on 1 N), for a lower reaction energy, of -5.10 eV in r²SCAN+rVV10, which includes any change in the surface's own bonds.", "r²SCAN+rVV10": -4.97, "HSE06-D3(BJ)": -5.2, "rev-vdW-DF2": -4.51, "RPBE": -3.43}], "agreement": {"margin": 0.03, "all methods but RPBE": {"on_each_member's_sign": {"agree": 16, "disagree": 0}, "on_each_pair's_order": {"agree": 109, "disagree": 6, "too_close_to_tell": 5}}, "all methods": {"on_each_member's_sign": {"agree": 16, "disagree": 0}, "on_each_pair's_order": {"agree": 106, "disagree": 10, "too_close_to_tell": 4}}, "HSE06-D3(BJ) against r²SCAN+rVV10": {"on_each_member's_sign": {"agree": 16, "disagree": 0}, "on_each_pair's_order": {"agree": 112, "disagree": 2, "too_close_to_tell": 6}, "mean_difference": 0.126, "mean_absolute_difference_as_percent_of_the_mean_size": 3.5, "mean_absolute_difference_in_changes_between_members_as_percent_of_their_mean_size": 10.8}, "rev-vdW-DF2 against r²SCAN+rVV10": {"on_each_member's_sign": {"agree": 16, "disagree": 0}, "on_each_pair's_order": {"agree": 113, "disagree": 3, "too_close_to_tell": 4}, "mean_difference": 0.419, "mean_absolute_difference_as_percent_of_the_mean_size": 8.4, "mean_absolute_difference_in_changes_between_members_as_percent_of_their_mean_size": 11.8}, "RPBE against r²SCAN+rVV10": {"on_each_member's_sign": {"agree": 16, "disagree": 0}, "on_each_pair's_order": {"agree": 109, "disagree": 7, "too_close_to_tell": 4}, "mean_difference": 1.15, "mean_absolute_difference_as_percent_of_the_mean_size": 22.8, "mean_absolute_difference_in_changes_between_members_as_percent_of_their_mean_size": 11.9}}}]}